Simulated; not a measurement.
{"formula": "Ti5Mo4In", "space_group": "P4/mmm", "property": "plasma frequency and Fermi velocity", "method": {"name": "r²SCAN", "program": "The DFT code and BoltzTraP2 26.3.1", "known_error": "In our tests on 28 metals, its plasma frequencies missed the measured ones by 13% in the median and were mostly too high, most of all in the magnets Fe and FeSn, at 1.7 and 2.6 times the measured."}, "notes": ["BoltzTraP2 interpolated the bands from 1995 irreducible k-points. The sums over the Fermi surface are at 300 K, without spin–orbit coupling. The plasma frequency is Drude's, unscreened. All electrons are taken to have one mean free path λ, which isn't calculated. Correlations that make electrons heavier are left out."], "values": {"plasma_frequency_eV": 5.08, "rms_fermi_velocity_1e5_m_per_s": 3.69, "resistivity_times_mean_free_path_1e-16_ohm_m2": 7.65, "lowest_plasma_frequency_eV": 2.67, "highest_plasma_frequency_eV": 5.92, "resistivity_times_mean_free_path_along_best_axis_1e-16_ohm_m2": 5.64, "resistivity_times_mean_free_path_along_worst_axis_1e-16_ohm_m2": 26.8}, "structure": {"cell": {"a": 3.223, "c": 15.822}, "sites": [["Ti", "1a", 0, 0, 0], ["Ti", "2g", 0, 0, 0.1954], ["Ti", "2g", 0, 0, 0.3802], ["Mo", "2h", 0.5, 0.5, 0.0961], ["Mo", "2h", 0.5, 0.5, 0.2946], ["In", "1d", 0.5, 0.5, 0.5]], "relaxed_in": "r²SCAN", "starting_structure": "a calculated one from the Alexandria database"}, "ground_state": {"method": "r²SCAN", "program": "dft", "energy_above_hull_meV_per_atom": 79, "magnetic_order": "none"}, "notes_on_the_results": {"notes": ["The plasma frequency is 5.92 eV in the ab plane and 2.67 along c, with a root mean square of 5.08. On their own k-mesh, these sums have 1.19 states per eV and atom at the Fermi level.", "The resistivity times λ is 5.64 × 10⁻¹⁶ Ω m² in the ab plane and 26.8 along c, with a harmonic mean of 7.65."]}, "run_times": {"this_property": ["r²SCAN single point with band energies (10 atoms, 288 k-points, bands at 57 k-points): 18 s on 4 vCPUs (AMD EPYC).", "r²SCAN single point with band energies, 9 runs (10 atoms, 288 k-points): from 8 s (bands at 132 k-points) to 29 s (bands at 998 k-points) on 16 vCPUs (AMD EPYC), summing to 2.7 min.", "BoltzTraP2, band interpolation and Boltzmann transport, 5 runs (10 atoms, 13 bands): from 5 s (132 irreducible k-points) to 47 s (1,995 irreducible k-points) on 4 vCPUs (AMD EPYC), summing to 78 s.", "Together these used 50 vCPU-minutes."]}}